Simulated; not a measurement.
{"subject": "A step of wet etching: the Si–Si bond of Si(OH)₃–SiH₂CH₃, attacked in water by OH⁻, with 3 further water molecules", "context": "The cluster is a free molecule that stands for one site of carbon-doped silicon, with no lattice to hold it. The etchant is met in TMAH, KOH and ammonia baths. Clusters and etchants are crossed systematically, so this needn't be a workable etch, and one step's rate isn't a film's etch rate.", "cluster_smiles": "C[SiH2:2][Si:1](O)(O)O", "etchant_smiles": "[OH-:3]", "numbered_atoms": "1 is the centre, 2 leaves it, and 3 or an atom like it attacks. Protons on N, O, S and halogens are free to move, so the names are of the starting forms.", "total_charge": -1, "method": {"search": "A learned potential (OrbMol-v2), with a correction for the solvent that we fitted to DFT, searched at random for the complexes, intermediates and saddles, with protons passing directly or by way of the other molecules. It kept only paths on which the named etchant breaks the named bond, though a water may bind the centre too, and which leave the cluster's other bonds whole. So an attack by another of the molecules, on another bond or on a capping group may be faster. Most of that search ran on a quicker network that we taught to copy the potential, which then refined the lowest. All structures are closed shells, so no path by way of radicals, or of the solid's own electrons and holes, was searched.", "structures_and_vibrations": "B3LYP-D4 in PySCF, in a C-PCM continuum of water with SMD's radii (but at least 2 Å for metals), then converged the lowest candidates, followed each saddle downhill to both its ends by relaxations in short steps, and gave the vibrations, by differences of its forces. Its basis is def2-SVP on H to F, and def2-TZVP on heavier atoms without the main groups' f functions, with diffuse functions on N, chalcogens and halogens. Every structure, vibration and energy here is from DFT or beyond. ", "energies": "Final energies are single points by PySCF, in the def2-TZVPD basis with density fitting, in SMD's continuum of water at 25 °C, with SMD18's radii for Br and I and at least 2 Å for each metal. Elements past Kr have def2's scalar-relativistic core potentials, and there is no other relativity, no spin–orbit coupling and no counterpoise correction. The second continuum is C-PCM, with 1.2 times the van der Waals radii (1.32 Å for H, and at least 2.4 Å for metals) and no surface tensions. The values in a vacuum are on the same structures. There most ions with two or more negative charges don't bind their last electrons, which only the basis holds in. CCSD(T) is a composite estimate of its basis limit in a vacuum, with ωB97M-V's solvation energy added: Hartree–Fock in quadruple zeta, MP2's correlation extrapolated from triple and quadruple zeta (both by PySCF), and Psi4's DLPNO-CCSD(T) less its local MP2 in triple zeta, with its normal cut-offs, but for a tight one on pairs and looser ones on triples. The bases are jun-cc-pV(n+d)Z for H, B to F and Al to Cl, cc-pwCVnZ for the d block, and aug-cc-pwCVnZ less its highest diffuse shell for the heavier p block, with core potentials from Cu on. The d block's outer cores and the heavier p block's d shells are correlated, and other cores are frozen. On 14 small reactions of ours, the local approximation was 0.014 eV (0.6% of their mean size) from canonical CCSD(T) on average, and at most 0.04 eV (3%), and bound every complex a little too weakly.", "charges_and_bond_orders": "Charges, Wiberg's bond orders (both in intrinsic atomic orbitals) and frontier levels are ωB97M-V's in SMD. Atoms are numbered by their lines in that point's own structure, and angles are in degrees.", "free_energies": "A free energy adds to each method's energy the zero-point and thermal terms of a rigid rotor and harmonic oscillator, with Grimme's free-rotor entropy for soft modes, at 1 mol/L. Each state is the lowest arrangement that was found for it, with no symmetry number or entropy of conformers, so values are for one bond. Changes of conformer and of hydrogen bonds, the moves of protons away from an intermediate's centre or within the reactants' and products' complexes, and a metal's uptake of water are all taken to be fast.", "barriers_and_rates": "The barrier is the largest rise in free energy along the path, from the separate reactants, their complex, or any intermediate that is reached before that rise's top. B3LYP-D4, with estimated thermal terms, judges which minima off the path are so reached. But where such a minimum seemed deep enough to raise the barrier, and its way in lay within about 30 kJ/mol of that top, ωB97M-V at 25 °C settles it for all methods. Every method's barrier is along the path that is lowest by ωB97M-V, which needn't be its own lowest. Rates are Eyring's, with no tunnelling or recrossing. The continuum is that of pure water at 25 °C at every temperature, which is a rough stand-in for a hot or concentrated bath, and its own entropy is counted in the energy. Bringing molecules together costs a gas's entropy here, so a barrier from the separate reactants probably grows too fast with temperature, by roughly 15 kJ/mol in 100 K, and these rates give no reliable activation energy."}, "known_errors": "These calculations missed their check against measurements, in every method. On 31 measured rates of molecules in water, ωB97M-V's barriers are 13 kJ/mol (17%) off on average, which is over a hundredfold in rate. It orders 49 of 53 clearly different pairs of molecules' rates rightly, but its differences are about as far off as the measured ones are large. Against 19 etch rates of Si, Ge and their compounds, each taken as one site's barrier, it's 27 kJ/mol (30%) off, and orders only 16 of 21 clear pairs rightly, so it doesn't predict selectivities. Its 22 activation energies are 30 kJ/mol (51%) too low on average. No molecule tested an oxidation, fluoride's attack on Si, or any bond of Si or Ge but Si–O, and nothing tested HfO₂, ZrO₂, a low-k film or any III–V compound but AlN. For Si–Si and Si–H bonds, ωB97M-V's barriers are 4 kJ/mol (5%) off on average against five etch rates of silicon, in baths with no oxidant. Water's own path also runs in such a bath, so a barrier above water's doesn't mean that this etchant slows the step. In our own tests, three new searches in place of the one, with an earlier and less thorough way of following them up, moved 102 barriers by 4 kJ/mol (6%) on average, 13 of them by over 10, and by at most 26. Converging and vibrating the structures again in a triple-zeta basis on every atom moved 21 smaller cases' barriers by 1.2 kJ/mol (1.4%) on average, and by at most 4. The forces leave out the grid's response. Adding it, on a finer grid, moved 34 structures' free energies by 0.3 kJ/mol on average (0.4% of a typical barrier), and by at most 3.", "separate_reactants": {"about": "The zero of every level is the cluster alone at 1 mol/L, and the etchant together with its waters at 1 mol/L, each in the continuum.", "cluster": {"centre": "Si3", "centre's_charge": 1.54, "centre's_neighbours": [{"atoms": "Si3–Si2", "group": "SiH₂(C), which leaves", "length_ang": 2.34, "bond_order": 0.89, "charge": 0.54}, {"atoms": "Si3–O4", "group": "OH", "length_ang": 1.653, "bond_order": 0.73, "charge": -0.92, "hydrogen_bonds_accepted": 0, "angle_from_the_leaving_atom": 113}, {"atoms": "Si3–O5", "group": "OH", "length_ang": 1.651, "bond_order": 0.76, "charge": -0.91, "hydrogen_bonds_accepted": 0, "angle_from_the_leaving_atom": 107}, {"atoms": "Si3–O6", "group": "OH", "length_ang": 1.653, "bond_order": 0.73, "charge": -0.92, "hydrogen_bonds_accepted": 0, "angle_from_the_leaving_atom": 114}], "highest_filled_eV": -9.829, "lowest_empty_eV": 0.743}, "etchant_with_its_waters": {"molecules": "OH⁻ + 3 H₂O", "highest_filled_eV": -9.85}}, "mechanism": "associative: the centre takes a new group, and the bond breaks afterwards", "lowest_path_found": [{"point": "the reactants' complex", "molecules": "Si₂CH₇O₃⁻ + 4 H₂O", "free_energy_at_25_C_kJ_per_mol": {"ωB97M-V": -8.7, "PBE0-D3(BJ)": -11.9, "r²SCAN-D4": -15.9, "LC-ωPBE-D3(BJ)": -3.1, "CCSD(T)": -10.0, "ωB97M-V in C-PCM": -12.2}, "energy_without_thermal_terms_by_ωB97M-V_kJ_per_mol": -84.6, "centre": "Si3", "centre's_charge": 1.53, "centre's_neighbours": [{"atoms": "Si3–Si2", "group": "SiH₂(C), which leaves", "length_ang": 2.351, "bond_order": 0.84, "charge": 0.45}, {"atoms": "Si3–O4", "group": "OH", "length_ang": 1.668, "bond_order": 0.71, "charge": -0.95, "hydrogen_bonds_accepted": 0, "angle_from_the_leaving_atom": 109}, {"atoms": "Si3–O5", "group": "OH", "length_ang": 1.666, "bond_order": 0.71, "charge": -0.95, "hydrogen_bonds_accepted": 0, "angle_from_the_leaving_atom": 110}, {"atoms": "Si3–O6", "group": "O", "length_ang": 1.602, "bond_order": 0.92, "charge": -1.09, "hydrogen_bonds_accepted": 2, "angle_from_the_leaving_atom": 109}]}, {"point": "saddle 1", "what": "Between the two ends of its descents, Si3–O7 forms.", "unstable_mode_per_cm": "140i", "that_mode_mostly_changes": ["Si3–O7"], "free_energy_at_25_C_kJ_per_mol": {"ωB97M-V": 34.4, "PBE0-D3(BJ)": 39.3, "r²SCAN-D4": 30.0, "LC-ωPBE-D3(BJ)": 43.4, "CCSD(T)": 39.4, "ωB97M-V in C-PCM": 31.3}, "energy_without_thermal_terms_by_ωB97M-V_kJ_per_mol": -43.0, "centre": "Si3", "centre's_charge": 1.51, "centre's_neighbours": [{"atoms": "Si3–Si2", "group": "SiH₂(C), which leaves", "length_ang": 2.336, "bond_order": 0.88, "charge": 0.52}, {"atoms": "Si3–O4", "group": "OH", "length_ang": 1.7, "bond_order": 0.65, "charge": -0.94, "hydrogen_bonds_accepted": 0, "angle_from_the_leaving_atom": 104}, {"atoms": "Si3–O5", "group": "OH", "length_ang": 1.653, "bond_order": 0.75, "charge": -0.93, "hydrogen_bonds_accepted": 0, "angle_from_the_leaving_atom": 119}, {"atoms": "Si3–O6", "group": "OH", "length_ang": 1.674, "bond_order": 0.7, "charge": -0.93, "hydrogen_bonds_accepted": 0, "angle_from_the_leaving_atom": 118}, {"atoms": "Si3–O7", "group": "OH", "length_ang": 2.419, "bond_order": 0.19, "charge": -0.9, "hydrogen_bonds_accepted": 2, "angle_from_the_leaving_atom": 78}]}, {"point": "intermediate 1", "what": "an adduct", "molecules": "Si₂CH₉O₄⁻ + 3 H₂O", "free_energy_at_25_C_kJ_per_mol": {"ωB97M-V": 19.0, "PBE0-D3(BJ)": 27.5, "r²SCAN-D4": 21.0, "LC-ωPBE-D3(BJ)": 29.0, "CCSD(T)": 20.6, "ωB97M-V in C-PCM": 17.1}, "energy_without_thermal_terms_by_ωB97M-V_kJ_per_mol": -65.8, "centre": "Si3", "centre's_charge": 1.5, "centre's_neighbours": [{"atoms": "Si3–Si2", "group": "SiH₂(C), which leaves", "length_ang": 2.358, "bond_order": 0.86, "charge": 0.5}, {"atoms": "Si3–O4", "group": "OH", "length_ang": 1.819, "bond_order": 0.5, "charge": -0.91, "hydrogen_bonds_accepted": 1, "angle_from_the_leaving_atom": 90}, {"atoms": "Si3–O5", "group": "OH", "length_ang": 1.718, "bond_order": 0.64, "charge": -0.89, "hydrogen_bonds_accepted": 1, "angle_from_the_leaving_atom": 120}, {"atoms": "Si3–O6", "group": "OH", "length_ang": 1.712, "bond_order": 0.66, "charge": -0.89, "hydrogen_bonds_accepted": 1, "angle_from_the_leaving_atom": 123}, {"atoms": "Si3–O7", "group": "OH", "length_ang": 1.773, "bond_order": 0.58, "charge": -0.96, "hydrogen_bonds_accepted": 0, "angle_from_the_leaving_atom": 91}]}, {"point": "saddle 2", "what": "Between the two ends of its descents, Si3–Si2 breaks and H18 moves from O6 to Si2.", "unstable_mode_per_cm": "158i", "that_mode_mostly_changes": ["Si2–Si3"], "free_energy_at_25_C_kJ_per_mol": {"ωB97M-V": 38.5, "PBE0-D3(BJ)": 44.8, "r²SCAN-D4": 42.6, "LC-ωPBE-D3(BJ)": 59.7, "CCSD(T)": 43.3, "ωB97M-V in C-PCM": 31.0}, "energy_without_thermal_terms_by_ωB97M-V_kJ_per_mol": -38.1, "centre": "Si3", "centre's_charge": 1.77, "centre's_neighbours": [{"atoms": "Si3–Si2", "group": "SiH₂(C), which leaves", "length_ang": 3.007, "bond_order": 0.38, "charge": 0.09}, {"atoms": "Si3–O4", "group": "OH", "length_ang": 1.682, "bond_order": 0.68, "charge": -0.87, "hydrogen_bonds_accepted": 1, "angle_from_the_leaving_atom": 83}, {"atoms": "Si3–O5", "group": "OH", "length_ang": 1.673, "bond_order": 0.68, "charge": -0.96, "hydrogen_bonds_accepted": 0, "angle_from_the_leaving_atom": 178}, {"atoms": "Si3–O6", "group": "OH", "length_ang": 1.682, "bond_order": 0.68, "charge": -0.88, "hydrogen_bonds_accepted": 1, "angle_from_the_leaving_atom": 83}, {"atoms": "Si3–O7", "group": "OH", "length_ang": 1.667, "bond_order": 0.72, "charge": -0.91, "hydrogen_bonds_accepted": 0, "angle_from_the_leaving_atom": 84}]}, {"point": "the products' complex", "molecules": "SiH₃O₄⁻ + SiCH₆ + 3 H₂O", "free_energy_at_25_C_kJ_per_mol": {"ωB97M-V": -128.2, "PBE0-D3(BJ)": -107.8, "r²SCAN-D4": -123.5, "LC-ωPBE-D3(BJ)": -112.3, "CCSD(T)": -124.3, "ωB97M-V in C-PCM": -124.7}, "energy_without_thermal_terms_by_ωB97M-V_kJ_per_mol": -191.7, "centre": "Si3", "centre's_charge": 1.88, "centre's_neighbours": [{"atoms": "Si3–Si2", "group": "SiH₃(C), which leaves", "length_ang": 4.314, "bond_order": 0, "charge": 0.81}, {"atoms": "Si3–O4", "group": "OH", "length_ang": 1.666, "bond_order": 0.69, "charge": -0.93, "hydrogen_bonds_accepted": 0}, {"atoms": "Si3–O5", "group": "OH", "length_ang": 1.653, "bond_order": 0.72, "charge": -0.95, "hydrogen_bonds_accepted": 0}, {"atoms": "Si3–O6", "group": "O", "length_ang": 1.583, "bond_order": 0.96, "charge": -1.09, "hydrogen_bonds_accepted": 2}, {"atoms": "Si3–O7", "group": "OH", "length_ang": 1.665, "bond_order": 0.69, "charge": -0.94, "hydrogen_bonds_accepted": 0}]}], "barrier": {"at_25_C_kJ_per_mol": {"ωB97M-V": 47.2, "PBE0-D3(BJ)": 56.7, "r²SCAN-D4": 58.4, "LC-ωPBE-D3(BJ)": 62.8, "CCSD(T)": 53.3, "ωB97M-V in C-PCM": 43.5}, "range_over_the_methods_kJ_per_mol": 19.3, "that_range_as_percent_of_ωB97M-V's_barrier": 41, "by_ωB97M-V_it_runs": "from the reactants' complex to saddle 2", "its_parts_by_ωB97M-V_kJ_per_mol": {"energy_in_a_vacuum": 23.2, "the_continuum": 23.3, "zero_point_energy": -1.2, "thermal_enthalpy": -1.0, "minus_T_times_entropy": 2.8}, "the_same_rise_by_the_structures'_B3LYP-D4_kJ_per_mol": 78.6}, "rates": [{"celsius": 25, "barrier_by_ωB97M-V_kJ_per_mol": 47.2, "log10_of_the_rate_per_second_with_1_mol_per_L_of_etchant": {"ωB97M-V": 4.5, "PBE0-D3(BJ)": 2.9, "r²SCAN-D4": 2.6, "LC-ωPBE-D3(BJ)": 1.8, "CCSD(T)": 3.5, "ωB97M-V in C-PCM": 5.2}, "log10_of_the_dilute_rate_constant_from_the_separate_reactants_by_ωB97M-V_L_per_mol_s": 6.1}, {"celsius": 80, "barrier_by_ωB97M-V_kJ_per_mol": 49.7, "log10_of_the_rate_per_second_with_1_mol_per_L_of_etchant": {"ωB97M-V": 5.5, "PBE0-D3(BJ)": 4.4, "r²SCAN-D4": 4.1, "LC-ωPBE-D3(BJ)": 2.4, "CCSD(T)": 4.8, "ωB97M-V in C-PCM": 6.3}}], "another_path": {"mechanism": "associative: the centre takes a new group, and the bond breaks afterwards", "points": ["the reactants' complex", "saddle 1", "intermediate 1", {"point": "saddle 3", "what": "Between the two ends of its descents, Si3–Si2 breaks.", "unstable_mode_per_cm": "159i", "that_mode_mostly_changes": ["Si2–Si3"], "free_energy_at_25_C_kJ_per_mol": {"ωB97M-V": 38.7, "PBE0-D3(BJ)": 45.0, "r²SCAN-D4": 42.8, "LC-ωPBE-D3(BJ)": 60.1, "CCSD(T)": 43.5, "ωB97M-V in C-PCM": 31.2}, "energy_without_thermal_terms_by_ωB97M-V_kJ_per_mol": -38.1, "centre": "Si3", "centre's_charge": 1.78, "centre's_neighbours": [{"atoms": "Si3–Si2", "group": "SiH₂(C), which leaves", "length_ang": 3.011, "bond_order": 0.38, "charge": 0.08}, {"atoms": "Si3–O4", "group": "OH", "length_ang": 1.682, "bond_order": 0.68, "charge": -0.88, "hydrogen_bonds_accepted": 1, "angle_from_the_leaving_atom": 83}, {"atoms": "Si3–O5", "group": "OH", "length_ang": 1.666, "bond_order": 0.72, "charge": -0.91, "hydrogen_bonds_accepted": 0, "angle_from_the_leaving_atom": 83}, {"atoms": "Si3–O6", "group": "OH", "length_ang": 1.672, "bond_order": 0.68, "charge": -0.96, "hydrogen_bonds_accepted": 0, "angle_from_the_leaving_atom": 178}, {"atoms": "Si3–O7", "group": "OH", "length_ang": 1.682, "bond_order": 0.68, "charge": -0.88, "hydrogen_bonds_accepted": 1, "angle_from_the_leaving_atom": 83}]}, {"point": "intermediate 2", "what": "an intermediate with the bond broken and a new group on the centre", "molecules": "SiH₄O₄ + SiCH₅⁻ + 3 H₂O", "free_energy_at_25_C_kJ_per_mol": {"ωB97M-V": 5.4, "PBE0-D3(BJ)": 10.8, "r²SCAN-D4": 2.5, "LC-ωPBE-D3(BJ)": 28.6, "CCSD(T)": 11.0, "ωB97M-V in C-PCM": -2.7}, "energy_without_thermal_terms_by_ωB97M-V_kJ_per_mol": -68.5, "centre": "Si3", "centre's_charge": 1.93, "centre's_neighbours": [{"atoms": "Si3–Si2", "group": "SiH₂(C), which leaves", "length_ang": 4.122, "bond_order": 0, "charge": 0.01}, {"atoms": "Si3–O4", "group": "OH", "length_ang": 1.628, "bond_order": 0.77, "charge": -0.94, "hydrogen_bonds_accepted": 0, "angle_from_the_leaving_atom": 157}, {"atoms": "Si3–O5", "group": "OH", "length_ang": 1.639, "bond_order": 0.75, "charge": -0.94, "hydrogen_bonds_accepted": 0, "angle_from_the_leaving_atom": 77}, {"atoms": "Si3–O6", "group": "OH", "length_ang": 1.643, "bond_order": 0.73, "charge": -0.92, "hydrogen_bonds_accepted": 1, "angle_from_the_leaving_atom": 48}, {"atoms": "Si3–O7", "group": "OH", "length_ang": 1.641, "bond_order": 0.74, "charge": -0.91, "hydrogen_bonds_accepted": 0, "angle_from_the_leaving_atom": 93}]}, {"point": "saddle 4", "what": "Between the two ends of its descents, H17 moves from O5 to Si2.", "unstable_mode_per_cm": "512i", "that_mode_mostly_changes": ["Si2–H17", "O5–H17"], "free_energy_at_25_C_kJ_per_mol": {"ωB97M-V": 2.5, "PBE0-D3(BJ)": 6.6, "r²SCAN-D4": -2.7, "LC-ωPBE-D3(BJ)": 23.5, "CCSD(T)": 8.0, "ωB97M-V in C-PCM": -3.8}, "energy_without_thermal_terms_by_ωB97M-V_kJ_per_mol": -55.7, "note": "By ωB97M-V, with the thermal terms, it lies under a neighbouring minimum, and so is no barrier from that side.", "centre": "Si3", "centre's_charge": 1.92, "centre's_neighbours": [{"atoms": "Si3–Si2", "group": "SiH₂(C), which leaves", "length_ang": 4.031, "bond_order": 0, "charge": 0.14}, {"atoms": "Si3–O4", "group": "OH", "length_ang": 1.638, "bond_order": 0.75, "charge": -0.95, "hydrogen_bonds_accepted": 0, "angle_from_the_leaving_atom": 94}, {"atoms": "Si3–O5", "group": "OH", "length_ang": 1.628, "bond_order": 0.78, "charge": -0.97, "hydrogen_bonds_accepted": 1, "angle_from_the_leaving_atom": 45}, {"atoms": "Si3–O6", "group": "OH", "length_ang": 1.638, "bond_order": 0.75, "charge": -0.95, "hydrogen_bonds_accepted": 0, "angle_from_the_leaving_atom": 82}, {"atoms": "Si3–O7", "group": "OH", "length_ang": 1.651, "bond_order": 0.72, "charge": -0.93, "hydrogen_bonds_accepted": 0, "angle_from_the_leaving_atom": 153}], "other_changing_bonds": [{"atoms": "Si2–H17", "length_ang": 1.979, "bond_order": 0.41}, {"atoms": "O5–H17", "length_ang": 1.131, "bond_order": 0.49}]}, "the products' complex"], "barrier_at_25_C_kJ_per_mol": {"ωB97M-V": 47.4, "PBE0-D3(BJ)": 57.0, "r²SCAN-D4": 58.6, "LC-ωPBE-D3(BJ)": 63.2, "CCSD(T)": 53.5, "ωB97M-V in C-PCM": 43.5}}, "net_reaction": {"about": "That bond's reaction with the neutral reagent, between separate molecules in the continuum with no explicit water, each at 1 mol/L but for water, which is pure. Against eight measured equilibria, ωB97M-V's net reactions are 28 kJ/mol (109%) too favourable for the four in which HF replaces a borate's OH, and 6 (47%) off on average for the rest.", "smiles": "C[SiH2][Si](O)(O)O + O >> C[SiH3] + O[Si](O)(O)O", "free_energy_at_25_C_kJ_per_mol": {"ωB97M-V": -133.1, "PBE0-D3(BJ)": -113.4, "r²SCAN-D4": -128.6, "LC-ωPBE-D3(BJ)": -118.9, "CCSD(T)": -129.7, "ωB97M-V in C-PCM": -137.5}, "energy_without_thermal_terms_by_ωB97M-V_kJ_per_mol": -117.2}, "starts_in_the_search": 8146, "doubts": ["Some of these results are doubtful; see the notes after them."], "series": ["Si(OH)₃ bound to a substituted Si, in which what changes is the group that leaves", "Si(OH)₃–SiH₂CH₃ with each etchant"], "structures_ang": {"the separate cluster": ["C 0.314 -1.525 1.645", "Si -0.844 -0.258 0.890", "Si 0.134 0.733 -0.991", "O 1.573 1.481 -0.668", "O -0.979 1.790 -1.598", "O 0.635 -0.350 -2.135", "H 0.540 -2.321 0.917", "H 1.263 -1.050 1.941", "H -0.136 -1.988 2.538", "H -2.131 -0.890 0.486", "H -1.168 0.814 1.872", "H 1.580 2.187 -0.004", "H -0.757 2.326 -2.376", "H -0.025 -0.948 -2.517"], "the reactants' complex": ["C 1.968 1.690 -0.919", "Si 0.102 1.587 -1.172", "Si -0.938 0.359 0.543", "O -0.723 1.160 1.990", "O -2.595 0.435 0.383", "O -0.356 -1.133 0.546", "O -1.267 -2.747 -1.283", "O -3.382 -1.102 -1.781", "O 2.080 -1.410 1.423", "O 1.936 0.962 2.758", "H 2.466 2.215 -1.749", "H 2.400 0.680 -0.839", "H 2.196 2.229 0.015", "H -0.441 2.976 -1.293", "H -0.167 0.943 -2.496", "H 0.207 1.156 2.320", "H -2.951 -0.060 -0.393", "H -3.215 -0.649 -2.622", "H -0.888 -2.152 -0.551", "H -1.555 -3.556 -0.835", "H -2.641 -1.757 -1.690", "H 1.128 -1.351 1.074", "H 2.090 -2.171 2.022", "H 2.451 1.605 2.247", "H 2.093 0.093 2.303"], "saddle 1": ["C 3.328 -1.659 -0.368", "Si 1.829 -0.823 0.407", "Si 0.510 0.302 -1.159", "O 1.226 -0.084 -2.651", "O -0.972 -0.323 -1.539", "O 0.643 1.969 -1.234", "O -0.555 0.911 0.926", "O -1.785 -1.043 2.079", "O -3.399 -0.324 -0.069", "O -2.679 2.324 0.477", "H 3.943 -2.172 0.390", "H 3.963 -0.918 -0.880", "H 3.010 -2.405 -1.114", "H 2.303 0.117 1.465", "H 1.012 -1.861 1.102", "H 2.170 0.116 -2.719", "H -1.727 -0.269 -0.916", "H 0.246 2.371 -0.445", "H 0.083 1.313 1.532", "H -1.277 -1.850 1.909", "H -1.232 -0.289 1.660", "H -3.339 0.646 0.087", "H -2.975 -0.708 0.733", "H -2.525 2.823 -0.338", "H -1.800 1.838 0.665"], "intermediate 1": ["C 3.294 -0.956 2.118", "Si 1.845 0.234 1.936", "Si 0.253 -0.230 0.259", "O -0.480 1.416 0.506", "O 0.591 0.196 -1.371", "O -1.297 -0.881 0.584", "O 0.894 -1.870 0.054", "O -2.496 -1.862 -1.767", "O -2.748 2.098 -0.760", "O -1.697 0.620 -2.884", "H 3.991 -0.630 2.908", "H 3.855 -1.029 1.173", "H 2.933 -1.966 2.373", "H 1.142 0.314 3.258", "H 2.399 1.613 1.734", "H 0.150 2.134 0.350", "H 1.093 -0.503 -1.817", "H -1.954 -0.199 0.787", "H 0.317 -2.459 -0.457", "H -2.098 -1.649 -0.894", "H -2.306 -1.048 -2.284", "H -2.759 3.062 -0.858", "H -1.903 1.894 -0.265", "H -2.185 1.205 -2.260", "H -0.833 0.495 -2.425"], "saddle 2": ["C -0.818 3.503 -0.407", "Si 0.772 2.683 0.298", "Si 0.416 -0.169 1.184", "O -1.147 0.076 0.611", "O 0.216 -1.738 1.729", "O 1.601 -0.469 0.030", "O 0.848 0.435 2.676", "O -0.540 -3.638 -0.211", "O -2.556 -1.819 -0.808", "O 1.643 -2.652 -1.636", "H -1.179 2.942 -1.287", "H -0.679 4.553 -0.715", "H -1.626 3.480 0.345", "H 1.231 3.682 1.352", "H 1.811 2.983 -0.773", "H -1.283 0.951 0.220", "H -0.050 -2.413 1.067", "H 1.872 0.343 -0.427", "H 1.043 1.383 2.637", "H -1.289 -3.083 -0.526", "H 0.215 -3.397 -0.795", "H -2.574 -1.525 -1.731", "H -2.081 -1.102 -0.322", "H 2.460 -3.146 -1.471", "H 1.695 -1.865 -1.040"], "the products' complex": ["C -1.996 0.194 0.935", "Si -2.470 0.758 -0.781", "Si 1.791 0.198 -1.156", "O 1.478 1.578 -2.035", "O 0.685 -0.906 -1.692", "O 1.813 0.398 0.415", "O 3.306 -0.248 -1.680", "O 1.287 -1.555 2.038", "O 0.803 2.573 1.505", "O -0.086 -2.849 0.091", "H -0.974 -0.211 0.938", "H -2.037 1.038 1.643", "H -2.685 -0.589 1.291", "H -2.527 -0.379 -1.735", "H -3.811 1.406 -0.773", "H 0.580 1.933 -1.963", "H 0.396 -1.613 -1.065", "H -1.500 1.755 -1.308", "H 3.393 -0.461 -2.621", "H 1.499 -0.769 1.428", "H 0.717 -1.193 2.733", "H -0.148 2.409 1.578", "H 1.171 1.741 1.074", "H 0.349 -2.442 0.886", "H -1.037 -2.764 0.254"], "saddle 3": ["C 2.442 3.004 -1.584", "Si 0.773 2.417 -0.830", "Si 0.670 -0.532 -0.230", "O -0.674 -0.488 -1.240", "O 2.196 -0.519 -0.900", "O 0.681 -2.175 0.082", "O 0.446 0.008 1.347", "O -2.948 -1.989 -0.859", "O -1.648 -3.216 1.272", "O -1.335 -1.138 3.102", "H 2.647 2.465 -2.526", "H 3.273 2.774 -0.894", "H 2.477 4.084 -1.802", "H -0.255 2.991 -1.795", "H 0.568 3.385 0.327", "H -0.872 0.416 -1.534", "H 2.485 0.357 -1.192", "H -0.121 -2.558 0.499", "H 0.389 0.977 1.389", "H -3.657 -1.379 -0.606", "H -2.163 -1.412 -1.025", "H -2.227 -2.826 0.578", "H -1.631 -2.544 1.991", "H -0.856 -1.396 3.904", "H -0.657 -0.708 2.526"], "intermediate 2": ["C -0.030 2.287 -2.465", "Si -1.461 2.048 -1.190", "Si 1.262 -0.955 -0.446", "O 1.769 -2.444 -0.024", "O 1.675 0.194 0.646", "O -0.372 -0.975 -0.623", "O 2.069 -0.680 -1.849", "O -0.590 1.056 1.927", "O -1.440 -1.643 1.942", "O 0.770 -3.214 2.376", "H 0.928 2.416 -1.931", "H -0.152 3.147 -3.145", "H 0.071 1.381 -3.089", "H -2.691 2.065 -2.091", "H -1.607 3.460 -0.629", "H -0.617 1.866 2.460", "H 0.949 0.549 1.215", "H -0.825 -0.065 -0.654", "H 1.922 0.169 -2.291", "H -1.003 1.298 1.047", "H 0.500 -4.144 2.422", "H -1.262 -1.593 0.980", "H -0.075 -2.699 2.337", "H -1.237 -0.728 2.227", "H 1.445 -2.795 0.848"], "saddle 4": ["C 0.850 2.007 1.708", "Si 1.950 1.111 0.410", "Si -0.873 -1.136 -1.389", "O -0.543 -0.547 -2.881", "O 0.464 -1.450 -0.515", "O -1.866 -0.071 -0.639", "O -1.737 -2.526 -1.603", "O 0.010 -2.189 2.068", "O 1.010 1.678 -3.050", "O -2.043 -0.375 2.060", "H 0.715 1.362 2.594", "H -0.155 2.183 1.285", "H 1.245 2.976 2.054", "H 2.153 2.220 -0.630", "H 3.336 1.181 1.035", "H 0.017 0.268 -2.944", "H 1.089 -0.552 -0.229", "H -1.967 -0.157 0.344", "H -1.277 -3.282 -1.995", "H -0.266 -3.116 2.109", "H 0.212 -2.018 1.112", "H 1.410 1.829 -2.169", "H 0.490 2.479 -3.222", "H -1.349 -1.072 2.177", "H -2.875 -0.803 2.312"]}, "notes_on_the_results": {"doubts": ["The structures' own method gives a barrier 31 kJ/mol higher, so ωB97M-V's own saddle may lie elsewhere."]}, "run_times": ["search by a learned potential (OrbMol-v2) plus a model of solvation (25 atoms): 653 s on 32 vCPUs (AMD EPYC).", "convergence of saddles, with the descents to their ends, by B3LYP-D4 in C-PCM water, in PySCF, 4 runs (25 atoms): 659 to 846 s each on 8 vCPUs (AMD EPYC, Intel Xeon).", "relaxation of the lowest candidates by B3LYP-D4 in C-PCM water, in PySCF, 4 runs (25 atoms): 342 to 495 s each on 8 vCPUs (AMD EPYC, Intel Xeon).", "vibrations by B3LYP-D4 in C-PCM water, in PySCF, 8 runs (25 atoms): 576 to 994 s each on 16 vCPUs (AMD EPYC, Intel Xeon).", "search by a learned potential (OrbMol-v2) plus a model of solvation, 2 runs (11 to 14 atoms): 65 to 298 s each on 16 vCPUs (AMD EPYC).", "relaxation of the lowest candidates by B3LYP-D4 in C-PCM water, in PySCF, 5 runs (3 to 14 atoms): 17 to 173 s each on 4 vCPUs (AMD EPYC, Intel Xeon).", "vibrations by B3LYP-D4 in C-PCM water, in PySCF, 5 runs (3 to 14 atoms): 7 to 298 s each on 4 vCPUs (AMD EPYC, Intel Xeon).", "search by a learned potential (OrbMol-v2) plus a model of solvation, 3 runs (3 to 9 atoms): 10 to 208 s each on 4 vCPUs (AMD EPYC, Intel Xeon).", "def2-TZVPD single points in PySCF, in four functionals in SMD water, and in ωB97M-V also in C-PCM and a vacuum, 13 runs (3 to 25 atoms): 18 to 1,299 s each on 4 vCPUs (AMD EPYC, Intel Xeon)."]}